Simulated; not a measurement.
{"formula": "As2S5", "space_group": "Fdd2", "property": "surface energy and band edges", "of": {"face": "(0 1 1)", "terminations": ["half a plane of S, with As at 0.79 Å beneath it as cut", "half a plane of S, with S at 0.30 Å beneath it as cut"]}, "method": {"name": "r²SCAN+rVV10 on a slab", "program": "dft"}, "notes": ["The cut leaves half of one plane on each side, and a face that ends in a whole plane can have very different values.", "The cut breaks 1.6 As–S (2.35 Å) bonds per nm², for the two new faces together.", "The slab's two sides differ, so its energy and stress are their means, and any pair of numbers is in the order of the terminations.", "The slab is bare and stoichiometric. A learned potential (PET-OMat) chose its cut.", "The remaining notes are on the crystal's structure and ground state.", "The gap in r²SCAN+rVV10 is typically 20 to 30% too narrow, by our tests."], "caution": "Some of these results are doubtful; see the notes after them.", "structure": {"cell": {"a": 10.82, "b": 22.8, "c": 6.249}, "sites": [["As", "16b", 0.0808, 0.0623, 0], ["S", "8a", 0, 0, 0.2463], ["S", "16b", 0.0248, 0.1501, 0.1467], ["S", "16b", 0.0815, 0.4423, 0.2496]], "relaxed_in": "r²SCAN+rVV10", "starting_structure": "a calculated one from the Open Quantum Materials Database", "slab": {"atoms": 84, "thickness_A": 18.1, "surface_cell": {"a": 10.82, "b": 11.82, "gamma": 90.0}}}, "values": {"mean_surface_energy_J_per_m2": null, "ionisation_energy_eV": null, "electron_affinity_eV": null}, "ground_state": {"method": "r²SCAN+rVV10", "program": "dft", "energy_above_hull_meV_per_atom": 65, "magnetic_order": "none"}, "notes_on_the_results": {"notes": ["As cut, the slab has an electric field inside, from a polar cut or from charge that passes between its sides, and it wasn't relaxed. Another termination of this face needn't have one. Such a field tilts a slab's levels, and makes its energy depend on its thickness. So its figures are unreliable, and none is given as a value."], "on_the_method": {"known_error": "None applies, since it gives no value."}}, "run_times": {"this_property": ["The learned potential PET-OMat, first guess at the structure, which DFT may not use (14 atoms): 14 s on 4 vCPUs (Intel Xeon).", "The learned potential PET-OMat, screening and relaxations of candidate slabs, 4 runs (at most 128 atoms): from 65 s (1 face) to 7.2 min (12 faces) on 16 vCPUs, summing to 14 min.", "r²SCAN+rVV10 single point, 14 runs: from 12 s (28 atoms, 8 k-points, cell with vacuum) to 4.2 min (84 atoms, 25 k-points, cell with vacuum) on 16 vCPUs (AMD EPYC), summing to 18 min.", "r²SCAN+rVV10 single point, 8 runs: from 8 s (14 atoms, 32 k-points) to 86 s (42 atoms, 8 k-points, cell with vacuum) on 4 vCPUs, summing to 4.8 min.", "r²SCAN+rVV10 relaxation in a fixed cell, 4 runs (6 k-points, cell with vacuum): from 51 s (28 atoms, 11 steps) to 94 s (28 atoms, 19 steps) on 16 vCPUs (AMD EPYC), summing to 4.5 min.", "r²SCAN+rVV10 relaxation in a fixed cell (42 atoms, 6 k-points, cell with vacuum, 9 steps): 2.9 min on 4 vCPUs (Intel Xeon 6975P-C).", "r²SCAN+rVV10 single point with band energies, 2 runs (42 atoms, 8 k-points, bands at 17 k-points, cell with vacuum): 52 to 53 s each on 16 vCPUs (AMD EPYC).", "r²SCAN+rVV10 single point with band energies, 2 runs (14 atoms, bands at 1 k-point): 17 s (32 k-points) and 30 s (20 k-points) on 4 vCPUs (AMD EPYC).", "HSE06 single point with band energies (14 atoms, 32 k-points, bands at 5 k-points): 32 s on 16 vCPUs (AMD EPYC).", "HSE06 single point, 2 runs (28 atoms, 4 k-points, cell with vacuum): 2.5 to 2.9 min each on 16 vCPUs (AMD EPYC).", "Together these used 12 vCPU-hours.", "These runs were for 7 cuts of its faces together."]}}